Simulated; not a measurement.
{"formula": "SrAgZn11", "space_group": "C2/m", "property": "electric field gradients and quadrupole couplings", "method": {"name": "r²SCAN", "program": "dft", "known_error": "In our tests on 74 crystals, 83 quadrupole couplings of various elements lay typically 10% from the measured ones, and within 25% four times in five, though small ones can be far off."}, "notes": ["The gradients are for atoms at rest. Vzz is the tensor's principal value of largest size. A coupling is the size of eQVzz/h, for the isotope's tabulated quadrupole moment Q (Stone, IAEA, INDC(NDS)-0833, 2021). A site's number counts its element's sites in the structure's order."], "caution": "Some of these results are doubtful; see the notes after them.", "structure": {"cell": {"a": 5.172, "b": 12.888, "c": 6.846, "beta": 112}, "sites": [["Sr", "2a", 0, 0, 0], ["Ag", "2c", 0, 0, 0.5], ["Zn", "2d", 0, 0.5, 0.5], ["Zn", "4e", 0.25, 0.25, 0], ["Zn", "8j", 0.109, 0.3825, 0.228], ["Zn", "8j", 0.1855, 0.1797, 0.3565]], "relaxed_in": "r²SCAN", "starting_structure": "a calculated one from the Alexandria database"}, "values": {"sites": {"Sr": {"Vzz_1e21_V_per_m2": 2.06, "asymmetry": 0.77, "isotope": "87Sr", "quadrupole_coupling_size_MHz": 15.2, "highest_NQR_line_MHz": 2.41}, "Ag": {"Vzz_1e21_V_per_m2": -1.36, "asymmetry": 0.62}, "Zn1": {"Vzz_1e21_V_per_m2": -1.83, "asymmetry": 0.68, "Vzz_axis": "along a (towards a neighbouring Ag)", "isotope": "67Zn", "quadrupole_coupling_size_MHz": 5.4, "highest_NQR_line_MHz": 1.51}, "Zn2": {"Vzz_1e21_V_per_m2": -0.67, "asymmetry": 0.85, "Vzz_axis": "at 40° to its shortest bond (to Zn)", "isotope": "67Zn", "quadrupole_coupling_size_MHz": 1.99, "highest_NQR_line_MHz": 0.539}, "Zn3": {"Vzz_1e21_V_per_m2": 1.94, "asymmetry": 0.62, "Vzz_axis": "at 85° to its shortest bond (to Zn)", "isotope": "67Zn", "quadrupole_coupling_size_MHz": 5.74, "highest_NQR_line_MHz": 1.62}, "Zn4": {"Vzz_1e21_V_per_m2": -2.74, "asymmetry": 0.99, "isotope": "67Zn", "quadrupole_coupling_size_MHz": 8.07, "highest_NQR_line_MHz": 2.14}}}, "ground_state": {"method": "r²SCAN", "program": "dft", "energy_above_hull_meV_per_atom": 88, "magnetic_order": "none"}, "notes_on_the_results": {"notes": ["At Zn2, a coarser mesh of k-points changes the gradient by 9%.", "At Sr and Ag, a coarser mesh of k-points may change the gradient by up to a quarter, or by 0.04 × 10²¹ V/m² where it is small.", "Where the asymmetry is near 1, Vzz's sign and axis say little."]}, "run_times": {"this_property": ["r²SCAN single point with electric field gradients, 2 runs (13 atoms): 13 s (450 k-points) and 41 s (900 k-points) on 16 vCPUs."]}}